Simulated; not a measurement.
{"formula": "Ga2Se3", "space_group": "Cc", "property": "thermal expansion", "method": {"name": "the quasi-harmonic approximation to first order (Grüneisen's relation), by finite displacements in r²SCAN", "program": "Our DFT code for the forces and stresses, with our own scripts for the phonons and their sums", "known_error": "In our test of r²SCAN on 31 insulators without moments, mostly simple and all bonded in three dimensions, the mean coefficient near 300 K was typically 9% from the measured one, and nine in ten were within 20%, while the seven whose axes were compared, all uniaxial, were typically 1 × 10⁻⁶/K off along an axis and 4 at worst, which a crystal that expands more may exceed."}, "notes": ["The phonons are frozen waves at 3 special wavevectors, in supercells of up to 40 atoms, with the crystal pulled and pushed by up to 0.8%.", "The modes and the stiffness are kept as at 0 K, so above 300 K a real crystal's coefficient usually rises further than these do.", "The full quasi-harmonic approximation, which lets the crystal soften as it swells and here, as a simplification, takes each frequency as a straight line in the strain, tends to overshoot in insulators.", "The listed modes are at the volume of 0 K, and their Grüneisen parameters are for pressure from all sides. A single mode's is less sure than a group's, above all at a low frequency.", "Left out are defects, melting and other changes of phase, and any anharmonicity beyond the modes' shift with strain.", "A mean coefficient is over the directions, and at one temperature unless a range is named. The bulk moduli are Reuss's bound. Those at 0 and 300 K are the static lattice's at those temperatures' volumes, so they have only the softening that comes from swelling. The modes are grouped by frequency, and their Grüneisen parameters are weighted by heat capacity. Those, the thermal pressures and any compliances are at the volume of 0 K with zero-point motion, and the mean coefficient is the thermal pressure over three times the modulus there.", "Wavevectors q are in the reciprocal axes of the conventional cell.", "The remaining notes are on the crystal's structure and ground state.", "The gap in r²SCAN is typically 20 to 30% too narrow, by our tests."], "caution": "The crystal's structure or ground state is in some doubt; see the notes after the results.", "structure": {"cell": {"a": 6.727, "b": 11.829, "c": 6.696, "beta": 108.6}, "sites": [["Ga", "4a", 0, 0.085, 0], ["Ga", "4a", 0.032, 0.2514, 0.5036], ["Se", "4a", 0.1342, 0.4146, 0.3631], ["Se", "4a", 0.145, 0.2565, 0.8898], ["Se", "4a", 0.1617, 0.0782, 0.3849]], "relaxed_in": "r²SCAN", "starting_structure": "a measured one from the Crystallography Open Database"}, "values": {"mean_linear_expansion_at_300_K_1e-6_per_K": 10.0, "expansion_by_axis_at_300_K_1e-6_per_K": {"a": 8.5, "b": 10.8, "c": 10.1}, "principal_expansions_at_300_K_1e-6_per_K": [8.2, 10.8, 11.1], "mean_linear_expansion_by_temperature_1e-6_per_K": {"100 K": 6.9, "200 K": 9.4, "300 K": 10.0, "400 K": 10.3, "500 K": 10.4, "700 K": 10.5, "1000 K": 10.6, "1300 K": 10.6}, "mean_linear_expansion_from_300_to_1000_K_1e-6_per_K": 10.5, "fully_quasi_harmonic_expansion_at_300_K_1e-6_per_K": 10.4, "mean_gruneisen_parameter_at_300_K": 0.66, "mean_frequency_by_third_of_the_modes_cm-1": {"lowest": 69, "middle": 157, "highest": 250}, "gruneisen_parameter_by_third_of_the_modes": {"lowest": 0.7, "middle": 0.7, "highest": 0.7}, "part_of_mean_expansion_by_third_of_the_modes_1e-6_per_K": {"lowest": 3.5, "middle": 3.3, "highest": 3.3}, "thermal_pressure_at_300_K_MPa_per_K": 1.0, "zero_point_swelling_percent_of_volume": 0.36, "volume_at_300_K_Å3_per_atom": 25.51, "density_at_300_K_g_per_cm3": 4.9, "static_bulk_modulus_GPa": 35, "bulk_modulus_at_0_K_GPa": 34, "bulk_modulus_at_300_K_GPa": 33, "heat_capacity_at_constant_pressure_at_300_K_J_per_K_mol_atoms": 23.7, "specific_heat_at_300_K_J_per_g_K": 0.314, "calculated_wavevectors": [{"at": "q = (0, 0, 1/4)", "percent_of_zone": 25.0, "modes_as_cm-1_and_gruneisen_parameter": [[25, 0.9], [27, 0.6], [52, 1.2], [52, 0.1], [58, 0.4], [67, 0.9], [78, 0.3], [89, 0.3], [92, 0.2], [103, 0.7], [107, 0.4], [113, 0.5], [118, 0.4], [125, 0.5], [149, 1.1], [175, 0.82], [193, 0.58], [194, 0.56], [211, 0.91], [213, 0.88], [218, 1.0], [219, 0.98], [226, 0.79], [230, 0.76], [236, 0.75], [246, 0.61], [269, 0.49], [270, 0.48], [280, 0.53], [288, 0.5]]}, {"at": "q = (0, 1, 1/4)", "percent_of_zone": 25.0, "modes_as_cm-1_and_gruneisen_parameter": [[50, 1.8], [55, 1.0], [57, 0.8], [62, 0.9], [70, 0.2], [73, 0.8], [78, 0.4], [86, 0.2], [92, 0.3], [92, 0.8], [98, 0.4], [99, 0.5], [113, 0.5], [117, 0.3], [160, 0.9], [178, 0.76], [182, 0.78], [189, 0.74], [212, 0.9], [213, 0.83], [217, 0.87], [218, 0.96], [227, 0.86], [234, 0.78], [237, 0.69], [244, 0.67], [271, 0.48], [278, 0.41], [286, 0.49], [289, 0.49]]}, {"at": "q = (1/2, 1/2, −1/4)", "percent_of_zone": 50.0, "modes_as_cm-1_and_gruneisen_parameter": [[44, 1.0], [53, 1.1], [62, 0.9], [66, 1.0], [68, 0.2], [75, 0.5], [78, 0.6], [83, 0.5], [86, 0.5], [94, 0.5], [97, 0.2], [106, 0.4], [111, 0.6], [119, 0.4], [157, 0.8], [176, 0.8], [182, 0.77], [192, 0.69], [211, 0.83], [215, 0.86], [217, 0.92], [220, 0.98], [225, 0.8], [231, 0.77], [237, 0.74], [243, 0.67], [271, 0.47], [280, 0.45], [286, 0.49], [291, 0.48]]}]}, "measured": ["Measured: bulk modulus 51 GPa (powder, high-pressure X-ray diffraction).", "Measured on Ga2Se3 (phase not stated): heat capacity 27.786 cal/(mol K) (298 K).", "Measured on Ga2Se3 (cubic zinc blende with disordered cation vacancies, F-43m): heat capacity 120.6 J/(mol K) (powder, 298 K, Tian-Calvet and relaxation calorimetry).", "Measured on Ga2Se3 (cubic zinc blende with disordered cation vacancies, F-43m): heat capacity 120.6 J/(mol K), or 24.12 J/(K·mol of atoms) (powder, 298 K, Tian-Calvet and relaxation calorimetry).", "Measured: linear thermal expansion coefficient 8.9 10⁻⁶/K (monoclinic).", "Measured: volume 24.56 Å³/atom (diffraction)."], "ground_state": {"method": "r²SCAN", "program": "our DFT code", "energy_above_hull_meV_per_atom": 0, "magnetic_order": "none"}, "notes_on_the_results": {"notes": ["As a check, a set that samples the zone more coarsely (2 special wavevectors, in supercells of up to 20 atoms) gives a mean coefficient of 9.9 × 10⁻⁶/K and a mean Grüneisen parameter of 0.65, both at 300 K. In one direction the two sets' coefficients differ by up to 1.4 × 10⁻⁶/K. Both sets were chosen by the learned potentials PET-OMAD and PET-MAD, which give 13.6 and 10.5 × 10⁻⁶/K for the mean coefficient at 300 K, on structures that the potentials relaxed and DFT didn't.", "In the coarser set of wavevectors, the Grüneisen parameters of the groups of modes differ by up to 0.03, and their mean frequencies by up to 4%.", "No mode at these wavevectors has a negative Grüneisen parameter.", "In so low a symmetry the expansion's principal directions needn't be the cell's axes. That of the lowest coefficient lies at 17° to a, 90° to b and 55° to c, and that of the highest at 73° to a, 90° to b and 35° to c. At the rate that holds at 300 K, β changes by −0.12° for each 1000 K.", "In DFT the crystal has no imaginary mode at the wavevectors that were calculated for these numbers, near the volume that zero-point motion gives it. It is stable throughout the zone in the learned potentials PET-OMAD, PET-MAD and PET-OMat, on structures that the potentials relaxed and DFT didn't.", "A separate calculation of its harmonic spectrum, by frozen waves, found no imaginary mode at its own wavevectors.", "The remaining notes are on the crystal's structure and ground state.", "Only estimates put some other structures of this formula higher, so one may still be lower. They rest partly on a stored DFT result in VASP's r²SCAN, shifted by a fit to the scale of our DFT code's r²SCAN, and partly on a structure that a learned potential relaxed, and DFT didn't."]}, "run_times": {"this_property": ["The learned potential PET-OMAD, relaxation, and quasi-harmonic phonons in supercells (10-atom unit cell): 79 s on 4 vCPUs (AMD EPYC).", "The learned potential PET-MAD, relaxation, and quasi-harmonic phonons in supercells (10-atom unit cell): 91 s on 4 vCPUs (AMD EPYC).", "The learned potential PET-OMat, relaxation, and quasi-harmonic phonons in supercells (10-atom unit cell): 98 s on 4 vCPUs (AMD EPYC).", "Our DFT code, r²SCAN single point, 58 runs (10 atoms, 96 k-points): 23 to 39 s each on 4 vCPUs (Intel Xeon), summing to 28 min.", "Our DFT code, r²SCAN single point, 848 runs: from 20 s (20 atoms, 45 k-points) to 1.7 min (40 atoms, 30 k-points) on 16 vCPUs, summing to 11 h.", "Together these used 178 vCPU-hours."]}}